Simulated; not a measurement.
{"formula": "C16H12Cl4CuN2O5", "space_group": "P-1", "property": "magnetic ground state among collinear orders", "method": {"name": "r²SCAN+rVV10", "program": "dft", "known_error": "On insulators without a U in our tests, it told rightly whether a magnet has a net moment or is an antiferromagnet in 124 of 135, missed measured ordered moments by 0.4 μB on average, and gave an order to 9 of 22 that really have none. Its competing phases and elements may have used any of our builds. Put on one zero, their energies agreed within 0.13 meV per atom in nine of ten, but about one magnetic run in fifty ended in another state."}, "notes": ["The moments are spins alone, and a site's is that within a sphere whose radius is about 0.4 of its atom's shortest bond.", "A label such as N1 counts that element's sites, in the structure's order.", "r²SCAN binds monovalent Cu in oxides too weakly against divalent Cu and the metal, by about 0.1 eV for each Cu atom in our test against measurement. So it makes Cu₂O unstable against CuO and Cu, though the real one is stable. r²SCAN binds monovalent Cu in halides too weakly against divalent Cu and the metal, by 0.3 to 0.5 eV for each Cu atom in our tests against measurement. So it makes the real CuCl, CuBr and CuI unstable, and halides with less Cu too stable.", "Without a U, the gap in r²SCAN+rVV10 of a compound with moments on an open d shell can be several times too narrow."], "caution": "Some of these results are doubtful; see the notes after them.", "structure": {"cell": {"a": 8.134, "b": 10.712, "c": 11.661, "alpha": 67.34, "beta": 76.93, "gamma": 74.3}, "sites": [["N", "2i", 0.1762, 0.4573, 0.3557], ["N", "2i", 0.3158, 0.2723, 0.5523], ["H", "2i", 0.0176, 0.7589, 0.1445], ["H", "2i", 0.0408, 0.8114, 0.8625], ["H", "2i", 0.0771, 0.8506, 0.2954], ["H", "2i", 0.0847, 0.5034, 0.191], ["H", "2i", 0.1851, 0.7964, 0.5008], ["H", "2i", 0.178, 0.0298, 0.4525], ["H", "2i", 0.1937, 0.0053, 0.595], ["H", "2i", 0.3225, 0.623, 0.6822], ["H", "2i", 0.4298, 0.0714, 0.642], ["H", "2i", 0.4513, 0.3694, 0.7992], ["H", "2i", 0.4165, 0.3317, 0.1578], ["H", "2i", 0.5199, 0.1252, 0.8054], ["Cu", "2i", 0.2355, 0.2498, 0.4146], ["C", "2i", 0.0715, 0.6899, 0.2293], ["C", "2i", 0.0983, 0.1826, 0.1151], ["C", "2i", 0.1029, 0.7406, 0.3126], ["C", "2i", 0.1089, 0.5469, 0.254], ["C", "2i", 0.1656, 0.1483, 0.2394], ["C", "2i", 0.1736, 0.6473, 0.4215], ["C", "2i", 0.2084, 0.5059, 0.4382], ["C", "2i", 0.2151, 0.6875, 0.5134], ["C", "2i", 0.285, 0.4058, 0.5438], ["C", "2i", 0.2911, 0.5915, 0.6133], ["C", "2i", 0.3304, 0.4476, 0.6309], ["C", "2i", 0.3997, 0.1758, 0.6431], ["C", "2i", 0.3912, 0.8269, 0.728], ["C", "2i", 0.4142, 0.3429, 0.7291], ["C", "2i", 0.4505, 0.2079, 0.7339], ["C", "2i", 0.4513, 0.7244, 0.8535], ["O", "2i", 0.1561, 0.2542, 0.2672], ["O", "2i", 0.1521, 0.075, 0.5158], ["O", "2i", 0.2092, 0.0256, 0.3035], ["O", "2i", 0.2367, 0.8875, 0.7302], ["O", "2i", 0.5043, 0.8444, 0.6338], ["Cl", "2i", 0.1311, 0.3456, 0.0033], ["Cl", "2i", 0.1827, 0.0506, 0.0488], ["Cl", "2i", 0.3176, 0.6001, 0.929], ["Cl", "2i", 0.444, 0.8218, 0.9493]], "relaxed_in": "r²SCAN+rVV10", "starting_structure": "a measured one from the Crystallography Open Database"}, "values": {"magnetic_order": "ferromagnetic", "kind_of_order_is_decided_in_this_method": false, "net_moment_μB_per_formula_unit": 1.0, "magnetisation_T": 0.026, "site_moments_μB": {"N1": 0.05, "N2": 0.06, "Cu": 0.68, "O1": 0.06}, "list_of_orders": [{"order": "spins opposed in all of the Cu–Cu pairs at 5.86 Å, all at 6.83 Å and all at 9.72 Å", "energy_meV_per_magnetic_atom": -0.1}, {"order": "spins opposed in all of the Cu–Cu pairs at 5.86 Å, all at 6.83 Å and none at 9.72 Å", "energy_meV_per_magnetic_atom": -0.1}, {"order": "spins opposed in none of the Cu–Cu pairs at 5.86 Å, all at 6.83 Å and none at 9.72 Å", "energy_meV_per_magnetic_atom": -0.1}, {"order": "spins opposed in none of the Cu–Cu pairs at 5.86 Å, all at 6.83 Å and all at 9.72 Å", "energy_meV_per_magnetic_atom": -0.1}, {"order": "parallel spins", "energy_meV_per_magnetic_atom": 0}]}, "ground_state": {"method": "r²SCAN+rVV10", "program": "dft", "energy_above_hull_meV_per_atom": 263}, "notes_on_the_results": {"notes": ["By their coarse meshes of k-points, the list's energies can be several meV off.", "The lowest orders that were compared lie within 1 meV per magnetic atom of each other, so in this method the crystal would order only below about 10 K, if at all, unless other pairs of spins couple more strongly.", "Its volume ends 6% smaller than in the measured structure from which it began. The calculation leaves out thermal and zero-point expansion.", "The magnetic order is undecided, since the lowest states are too close to rank with confidence. One of them has opposed spins and no net moment, and the values are for another.", "No state is clearly lower than this one, of those found from 17 collinear starts. The list's distances and energies, per Cu, are from rougher runs with fewer k-points, on the structure relaxed from parallel spins. With the two compared states relaxed and with the full k-points, the lowest of them lies 0.1 meV per Cu below this state, which is too little to count. The list leaves out further states, from 0.0 up."]}}